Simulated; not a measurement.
{"material": "amorphous SiO₂/largely crystalline HfO₂ with an oxide layer of 50% Ag and 50% V", "family": "dipole layers between amorphous silica and largely crystalline hafnia", "design": {"dopant": "Ag", "codopant": "V", "share": 50}, "added_cations_1e14_per_cm2": {"Ag": 3.63, "V": 3.63}, "method": "Learned potentials made this structure. NEP89 quenched the two films, and PET-MAD relaxed them, and then, with every mass set to 25 u, melted the middle of the stack at 5000 K, held it at 3200 K for 4.5 ps, cooled it to 1400 K in 9 ps and then to 100 K, and relaxed it. r²SCAN at 500 eV (PAW, Γ point, dipole correction) then relaxed it for up to 12 steps, towards 0.12 eV/Å. Atoms tagged 0 stayed where the potentials put them, and those tagged 2 moved as one body. The undoped stacks' and crystalline oxides' values were calculated beforehand in the DFT code, with the same PAW files. A threshold shift is the vacuum step of a blank, which is the same stack with a layer of HfO₂, less this stack's.", "check_against_measurements": "This method missed its check: for six elements, differences between mean shifts were 0.32 V off, where 0.25 was allowed and predicting no change gives 0.44. That supports a large change's direction, and not its size. The other quantities are unchecked. No measured shift was compared for Ag. No measured shift was compared for V.", "limits": "There is no silicon channel, gate metal or fixed charge, and the layer was put at the interface by hand. The potentials have no explicit long-range electrostatics. PET-MAD's energies favour large dipoles more than r²SCAN's do, so it probably exaggerates differences between layers. The slab's free faces can set its gap. The melt's height is fixed by an assumed volume for each oxide, which the added thickness mostly repeats.", "note": "This is one small glass. Its step scatters from glass to glass by 0.6 to 1.2 V, depending on the layer, so only the mean of many is a prediction. A state's shares are as the DFT code divides it among the atoms, and another division would give other shares.", "zero_of_the_shifts": "The blank only adds HfO₂ to HfO₂, which should shift nothing, yet its vacuum step lies 0.26 ± 0.05 V from that of the stack with no layer, for an unknown cause. So the zero of these shifts is unsure by about that much, and those from the blank were mostly more negative than the measured ones.", "threshold_shift_of_all_cells_V": {"mean": -0.588, "standard_error": 0.077, "cells": 123, "mean_from_the_stack_with_no_layer": -0.32}, "r2SCAN": {"vacuum_step_hafnia_less_silica_eV": -1.582, "slab_gap_eV": 2.126, "highest_filled_state_shares": {"Si": 0.0, "O": 0.45, "Hf": 0.02, "Ag": 0.49, "V": 0.04}, "lowest_empty_state_shares": {"Si": 0.01, "O": 0.25, "Hf": 0.01, "Ag": 0.04, "V": 0.67}, "threshold_shift_V": -0.335, "largest_force_left_eV_per_angstrom": 0.092, "dopants": {"Ag": {"effective_coordination_number": 3.7, "oxygen_bond_angstrom": 2.36, "share_of_its_oxygens_on_Si": 0.14, "share_of_its_oxygens_on_Hf": 0.79}, "V": {"effective_coordination_number": 3.83, "oxygen_bond_angstrom": 1.716, "share_of_its_oxygens_on_Si": 0.27, "share_of_its_oxygens_on_Hf": 0.53}}, "Si_O_Si_bridges": 44, "oxygens_on_one_Si": 8, "O_O_bonds": 0}, "structure_from_the_learned_potentials": {"cell_angstrom": [10.5, 10.5, 29.0], "elements": "Si Si O O Si O Si O O O O O Si O O O Si O O O O Si O O Si O O O O O Si O O O O O O Si O O Si O O O Si O O O O O O Si O Si O O O Si O Si Si O Si Si Si Si Si O Si O Si O O O O Hf O Hf O O Hf O O Hf Hf Hf O Hf Hf O Hf O O O O O O O O Hf Hf O O O Hf Hf O Hf O O O O O Hf O O Hf Hf O O O Hf O O O O O Hf O O O Hf Hf O O O O Hf Hf Hf O O O O O O O Ag O O Ag V O V O O V O O Ag Ag O V O", "tags": "11101100101010010100111100111001100011101110011100100000011110100000011022212222111112112111122221212221221222112112221111211121112221221121212111111111111111111111", "positions_angstrom": [[0.42, 6.987, 10.882], [10.121, 4.319, 11.435], [9.637, 7.463, 9.986], [8.092, 8.083, 7.691], [0.197, 2.768, 9.016], [4.644, 9.33, 18.195], [3.524, 4.917, 7.717], [3.116, 3.634, 6.772], [3.523, 8.431, 10.074], [4.098, 6.416, 5.225], [3.951, 3.14, 11.24], [0.769, 2.7, 5.796], [5.387, 6.75, 12.058], [2.774, 8.664, 6.195], [2.64, 6.227, 7.358], [7.302, 1.32, 9.892], [5.498, 5.743, 5.857], [0.26, 4.086, 9.938], [1.29, 6.825, 5.269], [4.812, 10.078, 5.789], [5.543, 9.977, 10.052], [2.735, 7.304, 10.857], [10.456, 5.838, 11.91], [2.86, 1.682, 13.079], [6.309, 0.128, 5.983], [5.06, 5.32, 7.364], [3.895, 6.369, 11.551], [7.177, 7.484, 19.882], [3.584, 4.478, 9.237], [6.863, 2.955, 7.426], [2.055, 2.389, 6.752], [5.058, 2.165, 8.992], [1.683, 6.446, 9.953], [10.346, 6.828, 7.61], [1.585, 2.335, 8.31], [8.13, 5.674, 8.704], [3.212, 0.53, 10.718], [6.44, 0.431, 11.01], [5.399, 1.268, 11.952], [6.619, 6.899, 5.801], [3.8, 1.615, 11.789], [10.298, 1.549, 9.987], [6.631, 6.445, 11.042], [3.594, 10.123, 8.224], [2.75, 7.057, 5.964], [8.486, 4.444, 11.12], [6.159, 4.216, 9.977], [7.138, 9.948, 12.127], [6.418, 1.572, 5.224], [9.166, 7.465, 5.369], [5.242, 8.292, 12.557], [3.431, 10.082, 6.618], [10.021, 4.987, 5.859], [7.791, 7.989, 6.084], [2.642, 0.963, 6.254], [6.151, 4.342, 5.25], [6.517, 0.387, 7.568], [5.79, 1.243, 15.093], [9.599, 9.89, 11.248], [3.957, 9.938, 9.763], [4.712, 3.507, 9.859], [9.66, 3.036, 7.779], [7.404, 5.22, 10.186], [9.029, 7.041, 8.53], [10.364, 6.546, 5.999], [6.956, 3.012, 5.793], [6.589, 1.735, 8.454], [8.534, 3.008, 5.397], [9.867, 3.431, 6.204], [8.425, 1.646, 12.281], [6.302, 9.259, 13.325], [7.341, 9.453, 5.53], [6.028, 7.369, 23.77], [8.42, 9.118, 21.763], [3.22, 0.368, 23.718], [5.426, 0.674, 18.517], [5.698, 2.119, 21.959], [9.837, 0.365, 22.248], [6.027, 0.37, 23.77], [3.17, 9.12, 21.761], [8.7, 8.953, 19.588], [9.725, 3.893, 20.147], [1.873, 4.292, 19.668], [2.849, 2.41, 19.652], [0.245, 5.642, 19.36], [7.171, 9.118, 23.348], [5.386, 7.176, 16.292], [8.706, 2.12, 19.604], [4.586, 7.369, 22.243], [9.4, 1.657, 17.705], [2.986, 9.198, 19.51], [7.528, 5.722, 15.575], [1.26, 0.929, 15.718], [5.698, 5.618, 21.958], [3.17, 2.12, 21.761], [0.778, 0.366, 23.774], [3.17, 5.622, 21.761], [7.067, 2.067, 14.462], [8.468, 3.87, 23.722], [7.447, 5.298, 19.759], [1.923, 5.616, 23.348], [6.027, 3.87, 23.772], [0.448, 9.118, 21.96], [5.65, 5.942, 13.499], [7.172, 5.618, 23.349], [1.923, 2.117, 23.348], [7.442, 8.832, 17.773], [7.172, 2.118, 23.349], [0.778, 3.867, 23.776], [3.218, 3.869, 23.716], [7.348, 0.551, 19.064], [4.608, 2.284, 15.272], [8.419, 2.12, 21.764], [5.865, 7.682, 18.371], [4.368, 7.507, 20.0], [3.219, 7.369, 23.72], [9.835, 7.366, 22.249], [4.586, 3.87, 22.244], [9.836, 9.599, 17.874], [8.818, 5.661, 18.479], [7.16, 3.35, 19.357], [3.531, 5.594, 19.555], [0.447, 5.617, 21.962], [1.619, 2.529, 17.842], [7.14, 8.198, 14.283], [9.894, 7.428, 20.13], [0.447, 2.117, 21.963], [1.236, 2.147, 14.128], [4.319, 3.838, 20.214], [1.909, 0.54, 19.473], [0.779, 7.367, 23.773], [1.924, 9.116, 23.347], [9.835, 3.866, 22.249], [9.587, 0.298, 20.207], [8.468, 7.369, 23.723], [8.469, 0.367, 23.721], [3.25, 5.057, 17.454], [8.269, 0.064, 17.014], [4.587, 0.37, 22.245], [0.93, 0.432, 17.586], [5.698, 9.12, 21.958], [2.068, 9.252, 17.711], [8.419, 5.621, 21.763], [4.341, 0.327, 20.177], [8.637, 0.106, 15.06], [5.673, 5.66, 18.68], [0.242, 3.247, 12.452], [5.392, 3.891, 17.016], [0.004, 0.764, 13.275], [1.47, 7.971, 11.727], [4.892, 4.022, 14.124], [8.719, 1.54, 14.066], [6.299, 0.763, 16.598], [6.422, 6.733, 14.989], [0.543, 5.103, 17.361], [5.571, 10.332, 14.296], [9.881, 0.892, 11.586], [9.618, 2.705, 14.857], [1.926, 6.916, 19.34], [2.932, 7.365, 16.956], [8.88, 4.128, 16.634], [4.225, 2.163, 18.217], [1.855, 4.063, 17.019], [1.84, 3.761, 15.366]]}, "structure_after_r2SCAN": {"cell_angstrom": [10.5, 10.5, 29.0], "elements": "Si Si O O Si O Si O O O O O Si O O O Si O O O O Si O O Si O O O O O Si O O O O O O Si O O Si O O O Si O O O O O O Si O Si O O O Si O Si Si O Si Si Si Si Si O Si O Si O O O O Hf O Hf O O Hf O O Hf Hf Hf O Hf Hf O Hf O O O O O O O O Hf Hf O O O Hf Hf O Hf O O O O O Hf O O Hf Hf O O O Hf O O O O O Hf O O O Hf Hf O O O O Hf Hf Hf O O O O O O O Ag O O Ag V O V O O V O O Ag Ag O V O", "tags": "11101100101010010100111100111001100011101110011100100000011110100000011022212222111112112111122221212221221222112112221111211121112221221121212111111111111111111111", "positions_angstrom": [[0.438, 6.974, 10.866], [10.126, 4.319, 11.436], [9.652, 7.441, 9.979], [8.092, 8.083, 7.691], [0.197, 2.757, 9.002], [4.889, 9.279, 17.984], [3.524, 4.917, 7.717], [3.116, 3.634, 6.772], [3.571, 8.371, 10.036], [4.098, 6.416, 5.225], [4.006, 3.094, 11.227], [0.769, 2.7, 5.796], [5.398, 6.706, 12.014], [2.774, 8.664, 6.195], [2.64, 6.227, 7.358], [7.327, 1.307, 9.859], [5.498, 5.743, 5.857], [0.252, 4.06, 9.941], [1.29, 6.825, 5.269], [4.812, 10.078, 5.789], [5.585, 9.934, 10.001], [2.754, 7.269, 10.827], [10.467, 5.84, 11.902], [2.95, 1.62, 13.041], [6.309, 0.128, 5.983], [5.06, 5.32, 7.364], [3.894, 6.33, 11.546], [7.456, 7.426, 19.673], [3.597, 4.474, 9.239], [6.863, 2.955, 7.426], [2.055, 2.389, 6.752], [5.056, 2.147, 8.976], [1.691, 6.415, 9.933], [10.346, 6.828, 7.61], [1.585, 2.335, 8.31], [8.13, 5.674, 8.704], [3.266, 0.469, 10.709], [6.495, 0.381, 10.954], [5.469, 1.202, 11.923], [6.619, 6.899, 5.801], [3.88, 1.561, 11.753], [10.317, 1.49, 9.914], [6.631, 6.43, 10.989], [3.594, 10.123, 8.224], [2.75, 7.057, 5.964], [8.49, 4.441, 11.124], [6.183, 4.179, 9.961], [7.215, 9.869, 12.02], [6.418, 1.572, 5.224], [9.166, 7.465, 5.369], [5.282, 8.245, 12.518], [3.431, 10.082, 6.618], [10.021, 4.987, 5.859], [7.791, 7.989, 6.084], [2.642, 0.963, 6.254], [6.151, 4.342, 5.25], [6.517, 0.387, 7.568], [5.942, 1.177, 14.955], [9.645, 9.754, 11.122], [3.997, 9.886, 9.74], [4.728, 3.491, 9.838], [9.66, 3.036, 7.779], [7.415, 5.2, 10.167], [9.029, 7.041, 8.53], [10.364, 6.546, 5.999], [6.956, 3.012, 5.793], [6.589, 1.735, 8.454], [8.534, 3.008, 5.397], [9.867, 3.431, 6.204], [8.522, 1.549, 12.132], [6.414, 9.171, 13.23], [7.341, 9.453, 5.53], [6.308, 7.319, 23.55], [8.7, 9.068, 21.543], [3.5, 0.318, 23.498], [5.703, 0.599, 18.336], [5.979, 2.069, 21.739], [10.117, 0.315, 22.028], [6.308, 0.319, 23.551], [3.451, 9.07, 21.541], [8.963, 8.907, 19.37], [10.0, 3.842, 19.929], [2.155, 4.241, 19.449], [3.137, 2.344, 19.442], [0.537, 5.602, 19.153], [7.452, 9.068, 23.128], [5.622, 7.106, 16.144], [8.966, 2.075, 19.4], [4.866, 7.319, 22.024], [9.65, 1.6, 17.518], [3.242, 9.127, 19.288], [7.743, 5.621, 15.376], [1.349, 0.896, 15.574], [5.979, 5.568, 21.738], [3.45, 2.07, 21.541], [1.058, 0.315, 23.554], [3.45, 5.572, 21.542], [7.172, 2.021, 14.262], [8.748, 3.82, 23.502], [7.736, 5.263, 19.551], [2.204, 5.566, 23.129], [6.308, 3.82, 23.552], [0.729, 9.067, 21.741], [5.703, 5.869, 13.429], [7.453, 5.568, 23.129], [2.203, 2.066, 23.129], [7.669, 8.806, 17.567], [7.453, 2.068, 23.129], [1.058, 3.817, 23.557], [3.499, 3.818, 23.497], [7.629, 0.487, 18.886], [4.732, 2.176, 15.156], [8.7, 2.07, 21.544], [6.12, 7.641, 18.177], [4.645, 7.454, 19.792], [3.5, 7.319, 23.5], [10.116, 7.316, 22.029], [4.867, 3.82, 22.024], [10.068, 9.53, 17.657], [9.102, 5.63, 18.268], [7.432, 3.312, 19.109], [3.823, 5.533, 19.336], [0.728, 5.566, 21.742], [1.902, 2.478, 17.649], [7.316, 8.082, 14.083], [10.177, 7.391, 19.915], [0.728, 2.067, 21.744], [1.319, 2.13, 14.011], [4.604, 3.782, 19.994], [2.189, 0.484, 19.292], [1.06, 7.316, 23.554], [2.205, 9.065, 23.128], [10.116, 3.816, 22.03], [9.887, 0.252, 19.98], [8.749, 7.319, 23.503], [8.749, 0.317, 23.501], [3.547, 4.982, 17.239], [8.516, 0.024, 16.818], [4.868, 0.32, 22.026], [1.155, 0.373, 17.442], [5.978, 9.069, 21.738], [2.293, 9.203, 17.518], [8.7, 5.57, 21.544], [4.616, 0.273, 19.977], [8.753, 0.027, 14.834], [5.954, 5.618, 18.494], [0.285, 3.282, 12.457], [5.766, 3.789, 16.934], [0.151, 0.698, 13.108], [1.503, 7.953, 11.697], [5.0, 3.966, 14.122], [8.819, 1.487, 13.909], [6.562, 0.754, 16.434], [6.618, 6.636, 14.836], [0.846, 5.079, 17.166], [5.72, 10.229, 14.234], [9.967, 0.747, 11.475], [9.725, 2.611, 14.764], [2.219, 6.865, 19.112], [3.06, 7.308, 16.652], [9.173, 4.112, 16.431], [4.506, 2.082, 18.021], [2.14, 4.011, 16.832], [2.069, 3.731, 15.178]]}, "run_times": ["melt and quench of 2 cells with the learned potential PET-MAD, 64 runs (164 atoms): 2,254 to 5,257 s each on 4 vCPUs (AMD EPYC, Intel Xeon).", "r²SCAN relaxation, 126 runs (164 atoms): 85 to 1,202 s each on 16 vCPUs (AMD EPYC, Intel Xeon).", "HSE06 single point, 4 runs (164 atoms): 884 to 1,703 s each on 16 vCPUs (Intel Xeon)."]}